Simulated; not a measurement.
{"title": "Further dissociation, on bare Rh(111): first AlMe₃ monomer dissociates at its bond to Me; and in this step the fragment gives Me to the face", "sort": "further dissociation", "process": "Steps of this sort occur in chemical vapour and atomic layer deposition. These molecules and this surface are one of many combinations that were calculated for comparison, and need not be a working process.", "equation": "AlMe₂* → AlMe* + Me*", "notation": "A star marks what is bound to the surface. Me is methyl.", "surface": "bare Rh(111), carrying the product of AlMe₃ → AlMe₂* + Me*. Its Al atom is bonded to three Rh of the face's own", "molecules": ["AlMe₃, trimethylaluminium (TMA)"], "series": [{"series": "on several surfaces: first AlMe₃ monomer dissociates at its bond to Me; and in this step the fragment gives Me to the face", "what_changes": "the surface", "here": "bare Rh(111)"}, {"series": "on bare Rh(111): AlMe₃ monomer loses one Me after another, the first as it arrives from the gas", "what_changes": "the number of ligands already lost", "here": 1}], "method": {"slab": "The slab was cut from the bulk crystal, with 4 atomic layers. The lowest 2 are held at the bulk's places. The cell has r²SCAN+rVV10's own lattice constants. For this record DFT relaxed all but the 32 held atoms of the slab's 77 (AlRh₆₄C₃H₉), in a periodic cell of 10.71 by 10.71 Å at 120° (0.99 nm²) that is 22.5 Å high.", "dft": "Plane-wave PAW DFT in our DFT code, with a cutoff of 510 eV (around which the plane waves fade out), a 3×3 mesh of k-points centred on Γ, Gaussian smearing of 0.2 eV and a dipole correction. Structures were converged on r²SCAN+rVV10's own forces, to 0.03 eV/Å unless a doubt says otherwise, by our optimiser, in which a learned potential only chooses the next point. Each energy is then a single point with a search for lower electronic states, magnetic ones included. That search keeps the metal's magnetic order.", "search": "Paths were searched with the potential PET-MAD (PET-MAD-S 1.6, learned from r²SCAN without spin), with D3(BJ) added. From 6 choices of reacting atoms it relaxed 219 poses with the bonds half made, tried to climb from 32 of them to saddles, and drove the bonds from 20 other starts, and found 19 paths, repeats included. The choices were of these sorts: towards a Rh atom bonded to one Al, one C and nine Rh; towards a Rh atom bonded to nine Rh; towards a Rh atom bonded to one Al and nine Rh. A second learned potential made 145 further searches for saddles. The path that is given began as the second potential's proposal. 7 of the lowest paths were then tried in DFT. The record gives one that runs downhill from the gas if there is one, and otherwise the lowest, preferring those without side reactions. Each saddle has a negative curvature in DFT, and was followed down on both sides. A lower path, or another reaction altogether, may exist.", "zero_point_terms": "They are harmonic, from the vibrations of 12 atoms at and around the reacting bonds, with all the others held. Each is for r²SCAN+rVV10's own states, and needn't suit a method whose value is between others.", "warnings": "The optimiser's points go through the program's interface for dynamics, which can warn of a trajectory's energy whenever the search jumps to an unrelated structure. A real change of electronic state at a given structure shows against its single point, and is then listed as a doubt."}, "known_errors": ["This sort of step hasn't been checked against measurements. Where 17 of our saddles' energies from the gas were set against experiments, mostly for small molecules on silicon and metals, r²SCAN+rVV10 was off by 0.38 eV on average (70% of their mean size), and too low in 16. On the same structures the error was 0.30 eV (55%) in rev-vdW-DF2, 0.28 eV (51%) in RPBE.", "In 97 random steps of this kind, searched with one potential, a second search with twice the tries found a path more than 0.1 eV lower, or one with no barrier, in 16, where barriers averaged 0.9 eV. Three slower ones hadn't ended, and neither search can find a mechanism that wasn't among its routes.", "On our structures, mostly of non-metals, VASP's single points repeated 133 of r²SCAN+rVV10's barriers to 0.008 eV on average (1% of their mean size), and 159 reaction energies to 0.012 eV (1%). A finer k-mesh moved such values by under 0.01 eV on average (under 1%), and by 0.17 eV at most.", "Energies are electronic ones, extrapolated to no smearing, with no zero-point, thermal or entropy terms and no spin–orbit coupling. They hold for this slab and coverage, and the slab's size wasn't varied for this case."], "doubts": ["Some of these results are doubtful; see the notes after them."], "reacting_bonds": {"site_and_mechanism": "towards a Rh atom bonded to one Al, one C and nine Rh", "bonds_to_break": ["Al65–C70"]}, "outcome": "One saddle was found on the path.", "values": [{"quantity": "barrier", "definition": "The energy of the saddle less that of the surface before the step.", "eV": {"r²SCAN+rVV10": 0.01, "rev-vdW-DF2": 0.01, "RPBE": 0.04}, "agreement": "The slab's 2 methods with dispersion span 0.00 eV.", "zero_point_term_to_add_eV": {"r²SCAN+rVV10": -0.02}}, {"quantity": "reverse barrier", "definition": "The energy of the saddle less that of the path's end.", "eV": {"r²SCAN+rVV10": 0.04, "rev-vdW-DF2": 0.04, "RPBE": -0.02}, "agreement": "The slab's 2 methods with dispersion span 0.00 eV.", "zero_point_term_to_add_eV": {"r²SCAN+rVV10": 0.01}}, {"quantity": "reaction energy", "definition": "The energy of the path's end less that of the surface before the step. It's negative where the step releases energy. The product is the minimum in which this path ends, and may not be the lowest.", "eV": {"r²SCAN+rVV10": -0.03, "rev-vdW-DF2": -0.03, "RPBE": 0.06}, "agreement": "The slab's 2 methods with dispersion agree on the sign, and span 0.00 eV.", "zero_point_term_to_add_eV": {"r²SCAN+rVV10": -0.02}}, {"quantity": "reaction energy to the lowest product found", "definition": "The same equation's energy, to the lowest product of a separate search over sites and conformers, which a learned potential proposed and DFT relaxed. No path to that product was calculated. This case's series take this value. Its route or site, before it relaxed: towards a Rh atom bonded to nine Rh. In it Al65 is bonded to C74, Rh50, Rh51 and Rh55; C70 is bonded to H71, H73, H72, Rh64, Rh60 and Rh59.", "eV": {"r²SCAN+rVV10": -0.28, "rev-vdW-DF2": -0.31, "RPBE": -0.13}}], "rate_constants": {"about": "log₁₀ of rates in s⁻¹ over one saddle at one site, by harmonic transition-state theory. Each takes its method's energies, and r²SCAN+rVV10's quantum vibrations of the atoms that the zero-point terms cover, with those under 50 cm⁻¹ raised to that. The spread is that of the methods with dispersion. It isn't the whole error, since tunnelling, other paths, anharmonic motion and the other atoms' entropy are left out. None is given where a barrier is too low for the theory, or from a molecule that the method binds by under 3kT. They haven't been checked against measurements, and aren't rates of growth or etching.", "tables": [{"of": "Backwards from the path's end over the saddle.", "rates": [{"celsius": 100, "log10_per_second": {"r²SCAN+rVV10": 11.9, "rev-vdW-DF2": 12.0, "RPBE": null}, "spread_in_decades": 0.1}]}]}, "notes": ["In rev-vdW-DF2 the atoms' moments differ much from r²SCAN+rVV10's in the surface before the step, the saddle and the path's end.", "In RPBE the atoms' moments differ much from r²SCAN+rVV10's in the surface before the step, the saddle and the path's end."], "states": {"about": "All of these are r²SCAN+rVV10's, unless a key names another method. An atom's number is its place in the cell, and a bonded neighbour is any atom within about 1.3 times the sum of the covalent radii, which at a saddle can be a mere contact. Energies count from the surface before the step, with any arriving gas far away. An imaginary wavenumber is from DFT's curvature along a direction that the optimiser's model gave, so its size is a lower limit. Atoms' moments are Hirshfeld's. The dipole is the whole cell's, and is positive where its positive end is on top.", "in_order": [{"state": "the surface before the step", "is": "a minimum", "energy_eV": 0.0, "lengths_Å": {"Al65–C70": 2.28}, "bonded_neighbours_Å": {"Al65": "C74 1.95, C70 2.28, Rh51 2.40, Rh55 2.48, Rh56 2.48", "C70": "H72 1.10, H73 1.10, H71 1.10, Rh55 2.16, Al65 2.28"}, "bader_charges_e": {"Al65": 2.22, "C70": -0.42}, "moments_muB": {"cell": 1.56, "Al65": 0.0, "C70": 0.0}, "work_function_eV": 4.52, "cell's_moment_by_method_muB": {"r²SCAN+rVV10": 1.6, "rev-vdW-DF2": 0.0, "RPBE": 0.0}, "dipole_e_Å": 0.39}, {"state": "the path's start", "is": "a minimum", "energy_eV": 0.0, "lengths_Å": {"Al65–C70": 2.29}}, {"state": "the saddle", "is": "a saddle", "energy_eV": 0.01, "lengths_Å": {"Al65–C70": 2.52}, "imaginary_wavenumber_per_cm": 66, "bonded_neighbours_Å": {"Al65": "C74 1.95, C70 2.52, Rh51 2.39, Rh55 2.46, Rh56 2.48", "C70": "H73 1.09, H71 1.10, H72 1.11, Rh55 2.13, Al65 2.52"}, "bader_charges_e": {"Al65": 2.18, "C70": -0.29}, "moments_muB": {"cell": 1.59, "Al65": 0.0, "C70": -0.01}, "work_function_eV": 4.5, "dipole_e_Å": 0.4}, {"state": "the path's end", "is": "a minimum", "energy_eV": -0.03, "lengths_Å": {"Al65–C70": 2.92}, "bonded_neighbours_Å": {"Al65": "C74 1.95, Rh51 2.36, Rh55 2.48, Rh56 2.48", "C70": "H73 1.09, H71 1.09, H72 1.16, Rh55 2.12, Rh59 2.35"}, "bader_charges_e": {"Al65": 2.13, "C70": -0.25}, "moments_muB": {"cell": 1.78, "Al65": 0.01, "C70": 0.0}, "work_function_eV": 4.43, "dipole_e_Å": 0.44, "other_bonds_since_the_reactants": "Rh59–C70 and Rh59–H72 formed"}]}, "structures": {"about": "Positions in Å of the reacting groups and the atoms that hold them, with the vacuum along +z. The slab is periodic in its plane, so two bonded atoms may be printed a cell apart. The minima and saddles are r²SCAN+rVV10's.", "the path's start": "Rh51 2.64 1.52 12.49; Rh55 5.40 1.53 12.71; Rh56 4.04 3.94 12.67; Rh59 8.06 1.55 12.48; Al65 3.80 2.24 14.46; C70 5.89 1.35 14.80; H71 6.00 2.27 15.40; H72 6.91 0.96 14.72; H73 5.34 0.60 15.39; C74 3.22 2.40 16.31", "the saddle": "Rh51 2.64 1.52 12.50; Rh55 5.42 1.53 12.70; Rh56 4.04 3.94 12.68; Rh59 8.06 1.56 12.50; Al65 3.83 2.21 14.45; C70 6.22 1.44 14.67; H71 6.10 2.33 15.31; H72 7.32 1.34 14.57; H73 5.89 0.56 15.22; C74 3.47 2.24 16.36", "the path's end": "Rh51 2.64 1.52 12.49; Rh55 5.43 1.53 12.69; Rh56 4.04 3.94 12.69; Rh59 8.06 1.56 12.55; Al65 3.81 2.19 14.43; C70 6.64 1.48 14.43; H71 6.52 2.38 15.05; H72 7.79 1.40 14.38; H73 6.39 0.59 15.01; C74 3.76 2.16 16.38"}, "notes_on_the_results": {"doubts": ["The prepared surface is metastable. In r²SCAN+rVV10 the step before also gave a product 0.12 eV lower, in which a further proton or ligand had moved.", "In r²SCAN+rVV10 this slab is slightly lower with weak magnetic moments, which are probably an artefact of the functional."]}, "run_times": ["search for the lowest product with the learned potential PET-MAD and D3(BJ), 2 runs (77 atoms): 290 to 325 s each on 16 vCPUs (AMD EPYC, Intel Xeon).", "first guesses at the step's saddles with the learned potential PET-MAD and D3(BJ), 2 runs (77 atoms): 251 to 459 s each on 16 vCPUs (AMD EPYC, Intel Xeon).", "relaxations with a learned potential, and not DFT, 2 runs (77 atoms): 18 to 45 s each on one shared H100.", "checks of the proposed structures with the learned potential PET-MAD and D3(BJ), 3 runs (77 atoms): 15 to 55 s each on 8 vCPUs (AMD EPYC).", "r²SCAN+rVV10 relaxation in our DFT code, with the learned potential PET-MAD choosing the steps, 11 runs (64 to 77 atoms): 109 to 1,498 s each on 16 vCPUs (AMD EPYC, Intel Xeon, Intel Xeon 6975P-C).", "r²SCAN+rVV10 single point in our DFT code, with a search for lower electronic states, 14 runs (64 to 77 atoms): 333 to 1,765 s each on 16 vCPUs (AMD EPYC, AMD EPYC 9755, Intel Xeon).", "r²SCAN+rVV10 relaxation of a molecule in our DFT code, with the learned potential PET-MAD choosing the steps (13 atoms): 20 s on 8 vCPUs (AMD EPYC).", "r²SCAN+rVV10 single point of a molecule in our DFT code, with a search for lower electronic states (13 atoms): 33 s on 8 vCPUs (AMD EPYC).", "search for the step's paths with the learned potential PET-MAD and D3(BJ) (77 atoms): 1,996 s on 16 vCPUs (Intel Xeon).", "searches for saddles and their ends with a learned potential, and not DFT, 3 runs (77 atoms): 14 to 216 s each on one shared H100.", "turning groups about their bonds, with no energies: 3 s on 4 vCPUs (Intel Xeon).", "r²SCAN+rVV10 search for saddles and their ends in our DFT code, with the learned potential PET-MAD choosing the steps (77 atoms): 5,658 s on 16 vCPUs (AMD EPYC).", "rev-vdW-DF2 single point in our DFT code, with a search for lower electronic states, 2 runs (77 atoms): 256 to 810 s each on 16 vCPUs (Intel Xeon, Intel Xeon Platinum 8259CL).", "RPBE single point in our DFT code, with a search for lower electronic states, 2 runs (77 atoms): 168 to 335 s each on 16 vCPUs (AMD EPYC, Intel Xeon).", "rev-vdW-DF2 single points on 2 structures in our DFT code, with a search for lower electronic states (77 atoms): 478 s on 16 vCPUs (AMD EPYC 9R45).", "RPBE single points on 2 structures in our DFT code, with a search for lower electronic states (77 atoms): 651 s on 16 vCPUs (Intel Xeon).", "r²SCAN+rVV10 force constants by finite differences in our DFT code, 3 runs (77 atoms): 2,740 to 6,598 s each on 16 vCPUs (AMD EPYC, Intel Xeon)."]}